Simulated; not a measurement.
{"formula": "Sr2Mg3In4", "space_group": "Cmce", "property": "plasma frequency and Fermi velocity", "method": {"name": "r²SCAN", "program": "The DFT code and BoltzTraP2 26.3.1", "known_error": "In our tests on 28 metals, its plasma frequencies missed the measured ones by 13% in the median and were mostly too high, most of all in the magnets Fe and FeSn, at 1.7 and 2.6 times the measured."}, "notes": ["BoltzTraP2 interpolated the bands from 3852 irreducible k-points. The sums over the Fermi surface are at 300 K, without spin–orbit coupling. The plasma frequency is Drude's, unscreened. All electrons are taken to have one mean free path λ, which isn't calculated. Correlations that make electrons heavier are left out."], "values": {"plasma_frequency_eV": 3.67, "rms_fermi_velocity_1e5_m_per_s": 5.46, "resistivity_times_mean_free_path_1e-16_ohm_m2": 21.3, "lowest_plasma_frequency_eV": 2.72, "highest_plasma_frequency_eV": 4.47, "resistivity_times_mean_free_path_along_best_axis_1e-16_ohm_m2": 15.6, "resistivity_times_mean_free_path_along_worst_axis_1e-16_ohm_m2": 34.7}, "structure": {"cell": {"a": 6.575, "b": 17.932, "c": 8.496}, "sites": [["Sr", "8f", 0, 0.1008, 0.397], ["Mg", "4a", 0, 0, 0], ["Mg", "8e", 0.25, 0.2651, 0.25], ["In", "8e", 0.25, 0.4322, 0.25], ["In", "8f", 0, 0.1701, 0.008]], "relaxed_in": "r²SCAN", "starting_structure": "a calculated one from the Alexandria database"}, "ground_state": {"method": "r²SCAN", "program": "dft", "energy_above_hull_meV_per_atom": 68, "magnetic_order": "none"}, "notes_on_the_results": {"notes": ["The plasma frequency is 4.47 eV along a, 3.62 along c and 2.72 along b, with a root mean square of 3.67. On their own k-mesh, these sums have 0.48 states per eV and atom at the Fermi level.", "The resistivity times λ is 15.6 × 10⁻¹⁶ Ω m² along a, 20.9 along c and 34.7 along b, with a harmonic mean of 21.3."]}, "run_times": {"this_property": ["r²SCAN single point with band energies, 13 runs (18 atoms, 96 k-points): from 10 s (bands at 37 k-points) to 2.7 min (bands at 1,284 k-points) on 16 vCPUs, summing to 13 min.", "BoltzTraP2, band interpolation and Boltzmann transport, 5 runs (18 atoms, 10 bands): from 3 s (37 irreducible k-points) to 11 s (1,384 irreducible k-points) on 4 vCPUs (AMD EPYC), summing to 26 s.", "BoltzTraP2, band interpolation and Boltzmann transport (18 atoms, 10 bands, 3,852 irreducible k-points): 46 s on 32 vCPUs (AMD EPYC).", "Together these used 3.9 vCPU-hours."]}}